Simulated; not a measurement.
{"formula": "C16H12CoN2O6", "space_group": "P2_1/c", "property": "one free layer's structure and bands, and the energy to peel it off the crystal", "method": {"name": "r²SCAN+rVV10, with HSE06 for the gap that is marked so", "program": "dft", "known_error": "Layers with moments or a Hubbard U are all but untested against measurement, and in our tests of r²SCAN+rVV10 on others its exfoliation energies lay within the wide scatter of measurements for three crystals and 35% under the one measurement for a fourth, the gaps of 11 monolayers were on average a fifth narrower than tunnelling spectra give on a substrate (which itself narrows them), and the ionisation energies of three dichalcogenides were within 0.15 eV of the usual values on a substrate, so that with the narrow gaps their affinities came out 0.4 to 0.6 eV too large, while wide-gap BN's ionisation energy was 1.5 eV too small. Those tests were all without HSE06."}, "notes": ["The layer's values leave out spin–orbit coupling.", "The free layer keeps the order of spins that it has within the crystal, and no other was tried.", "The shortest contact between the crystal's layers is N–H.", "The layer was relaxed with about 14 Å of vacuum between its images, keeping its symmetry, and wasn't tested for distortions or unstable vibrations. Its cell is converged to about 0.3% by its stress, with any steps made between relaxations in fixed cells.", "The space group and the ground state are the bulk crystal's, as are the sizes of the errors in the later notes, though their warnings about the method hold for the layer too.", "The remaining notes are on the crystal's structure and ground state.", "Without a U, the gap in r²SCAN+rVV10 of a compound with moments on an open d shell can be several times too narrow.", "r²SCAN+rVV10 can choose the wrong magnetic order, or give one to a crystal that really has none."], "caution": "Some of these results are doubtful; see the notes after them.", "values": {"exfoliation_energy_meV_per_Å2": 36.8, "exfoliation_energy_meV_per_atom": 24, "layer_band_gap_eV": 1.71, "layer_gap_is_direct": true, "layer_valence_top_at": "Γ", "layer_conduction_bottom_at": "Γ", "layer_band_gap_hse06_eV": 3.96, "layer_ionisation_energy_eV": 7.85, "layer_electron_affinity_eV": 6.14, "layer_magnetic_order": "ferromagnetic", "layer_net_moment_μB_per_formula_unit": 3.0, "layer_thickness_between_outermost_nuclei_Å": 16.09, "layer_strain_when_freed_percent": {"least": -1.4, "greatest": -0.4}, "layer_spacing_in_the_crystal_Å": 15.13, "shortest_contact_between_layers_Å": 2.47}, "structure": {"free_layer": {"layer_group_in_its_standard_setting": "p2_1/b11", "cell": {"a": 6.588, "b": 7.123, "gamma": 90.0}, "columns": ["element", "x", "y", "height_Å", "moment_within_its_sphere_μB"], "atoms": [["N", 0.5431, 0.914, -8.045, 0.0], ["N", 0.9569, 0.414, -8.045, 0.0], ["N", 0.0431, 0.586, 8.045, 0.0], ["N", 0.4569, 0.086, 8.045, 0.0], ["H", 0.5597, 0.5769, -6.04, 0.0], ["H", 0.9403, 0.0769, -6.04, 0.0], ["H", 0.1987, 0.576, -5.245, 0.0], ["H", 0.3013, 0.076, -5.245, 0.0], ["H", 0.0048, 0.1943, -3.715, 0.0], ["H", 0.4952, 0.6943, -3.715, 0.0], ["H", 0.1334, 0.6849, -2.923, 0.0], ["H", 0.3666, 0.1849, -2.923, 0.0], ["H", 0.1326, 0.9076, -1.049, 0.0], ["H", 0.3674, 0.4076, -1.049, 0.0], ["H", 0.1462, 0.1096, -0.428, 0.0], ["H", 0.3538, 0.6096, -0.428, 0.0], ["H", 0.6462, 0.3904, 0.428, 0.0], ["H", 0.8538, 0.8904, 0.428, 0.0], ["H", 0.6326, 0.5924, 1.049, 0.0], ["H", 0.8674, 0.0924, 1.049, 0.0], ["H", 0.6334, 0.8151, 2.923, 0.0], ["H", 0.8666, 0.3151, 2.923, 0.0], ["H", 0.5048, 0.3057, 3.715, 0.0], ["H", 0.9952, 0.8057, 3.715, 0.0], ["H", 0.6987, 0.924, 5.245, 0.0], ["H", 0.8013, 0.424, 5.245, 0.0], ["H", 0.0597, 0.9231, 6.04, 0.0], ["H", 0.4403, 0.4231, 6.04, 0.0], ["Co", 0.0, 0.5, 0.0, 2.59], ["Co", 0.5, 0.0, 0.0, 2.59], ["C", 0.5786, 0.9899, -7.051, 0.0], ["C", 0.9214, 0.4899, -7.051, 0.0], ["C", 0.6175, 0.0699, -5.772, 0.0], ["C", 0.8825, 0.5699, -5.772, 0.0], ["C", 0.6832, 0.6027, -5.35, 0.0], ["C", 0.8168, 0.1027, -5.35, 0.0], ["C", 0.0455, 0.6032, -4.903, 0.0], ["C", 0.4545, 0.1032, -4.903, 0.0], ["C", 0.6481, 0.6674, -4.065, 0.0], ["C", 0.8519, 0.1674, -4.065, 0.0], ["C", 0.0089, 0.6649, -3.615, 0.0], ["C", 0.4911, 0.1649, -3.615, 0.0], ["C", 0.6901, 0.1976, -3.189, 0.0], ["C", 0.8099, 0.6976, -3.189, 0.0], ["C", 0.7289, 0.2644, -1.807, 0.0], ["C", 0.7711, 0.7644, -1.807, 0.0], ["C", 0.2289, 0.2356, 1.807, 0.0], ["C", 0.2711, 0.7356, 1.807, 0.0], ["C", 0.1901, 0.3024, 3.189, 0.0], ["C", 0.3099, 0.8024, 3.189, 0.0], ["C", 0.5089, 0.8351, 3.615, 0.0], ["C", 0.9911, 0.3351, 3.615, 0.0], ["C", 0.1481, 0.8326, 4.065, 0.0], ["C", 0.3519, 0.3326, 4.065, 0.0], ["C", 0.5455, 0.8968, 4.903, 0.0], ["C", 0.9545, 0.3968, 4.903, 0.0], ["C", 0.1832, 0.8973, 5.35, 0.0], ["C", 0.3168, 0.3973, 5.35, 0.0], ["C", 0.1175, 0.4301, 5.772, 0.0], ["C", 0.3825, 0.9301, 5.772, 0.0], ["C", 0.0786, 0.5101, 7.051, 0.0], ["C", 0.4214, 0.0101, 7.051, 0.0], ["O", 0.6003, 0.8303, -1.526, 0.04], ["O", 0.8997, 0.3303, -1.526, 0.04], ["O", 0.583, 0.2533, -0.951, 0.02], ["O", 0.917, 0.7533, -0.951, 0.02], ["O", 0.2226, 0.0159, -0.95, 0.02], ["O", 0.2774, 0.5159, -0.95, 0.02], ["O", 0.7226, 0.4841, 0.95, 0.02], ["O", 0.7774, 0.9841, 0.95, 0.02], ["O", 0.083, 0.2467, 0.951, 0.02], ["O", 0.417, 0.7467, 0.951, 0.02], ["O", 0.1003, 0.6697, 1.526, 0.04], ["O", 0.3997, 0.1697, 1.526, 0.04]], "relaxed_in": "r²SCAN+rVV10"}, "bulk_crystal": {"cell": {"a": 15.193, "b": 6.618, "c": 7.222, "beta": 95.13}, "sites": [["N", "4e", 0.4655, 0.2153, 0.7874], ["H", "4e", 0.0293, 0.1425, 0.3968], ["H", "4e", 0.0706, 0.1297, 0.6039], ["H", "4e", 0.2063, 0.0893, 0.9001], ["H", "4e", 0.2235, 0.0544, 0.3687], ["H", "4e", 0.36, 0.1031, 0.0562], ["H", "4e", 0.376, 0.043, 0.5314], ["Co", "2a", 0, 0, 0], ["C", "4e", 0.1175, 0.7437, 0.2723], ["C", "4e", 0.207, 0.7334, 0.3732], ["C", "4e", 0.2446, 0.5474, 0.4266], ["C", "4e", 0.2541, 0.588, 0.9111], ["C", "4e", 0.3293, 0.539, 0.5137], ["C", "4e", 0.3385, 0.5937, 0.0003], ["C", "4e", 0.3763, 0.7191, 0.5498], ["C", "4e", 0.4636, 0.7144, 0.6394], ["O", "4e", 0.0617, 0.2198, 0.4967], ["O", "4e", 0.0677, 0.5867, 0.2667], ["O", "4e", 0.0949, 0.5922, 0.6955]], "relaxed_in": "r²SCAN+rVV10", "starting_structure": "a measured one from the Crystallography Open Database"}}, "ground_state": {"method": "r²SCAN+rVV10", "program": "dft", "energy_above_hull_meV_per_atom": 214, "magnetic_order": "ferromagnetic", "kind_of_order_is_decided_in_this_method": false}, "notes_on_the_results": {"notes": ["The layer changes its shape when it's freed, with atoms moving by up to 1.2 Å.", "Where the edges lie is less sure than the gap, since other valleys may come close.", "In HSE06, by the DFT code, at the same positions and without spin–orbit coupling, the layer's gap is 3.96 eV. The crystal's gap in HSE06 is 3.75 eV.", "The remaining notes are on the crystal's structure and ground state.", "The magnetic order is undecided, since the lowest states are too close to rank with confidence."]}, "run_times": {"this_property": ["r²SCAN+rVV10 single point, 14 runs (74 atoms, spin-polarised): from 28 s (32 k-points) to 54 s (16 k-points, cell with vacuum) on 16 vCPUs (AMD EPYC), summing to 9.3 min.", "r²SCAN+rVV10 relaxation in a fixed cell, 9 runs (74 atoms, spin-polarised): from 52 s (16 k-points, cell with vacuum, 4 steps) to 2.2 min (16 k-points, cell with vacuum, 15 steps) on 16 vCPUs (AMD EPYC), summing to 13 min.", "r²SCAN+rVV10 single point with band energies, 2 runs (74 atoms, 16 k-points, spin-polarised, cell with vacuum): 54 s (bands at 10 k-points) and 96 s (bands at 37 k-points) on 16 vCPUs (AMD EPYC).", "HSE06 single point with band energies, 2 runs (74 atoms, bands at 1 k-point, spin-polarised): 70 s (12 k-points) and 1.9 min (9 k-points, cell with vacuum) on 32 vCPUs (AMD EPYC).", "Together these used 8.3 vCPU-hours."]}}